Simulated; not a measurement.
{"formula": "Sr2Rh2Al", "space_group": "Immm", "property": "electric field gradients and quadrupole couplings", "method": {"name": "r²SCAN", "program": "dft", "known_error": "In our tests on 74 crystals, 83 quadrupole couplings of various elements lay typically 10% from the measured ones, and within 25% four times in five, though small ones can be far off."}, "notes": ["The gradients are for atoms at rest. Vzz is the tensor's principal value of largest size. A coupling is the size of eQVzz/h, for the isotope's tabulated quadrupole moment Q (Stone, IAEA, INDC(NDS)-0833, 2021)."], "caution": "Some of these results are doubtful; see the notes after them.", "values": {"sites": {"Sr": {"Vzz_1e21_V_per_m2": -6.61, "asymmetry": 0.22, "isotope": "87Sr", "quadrupole_coupling_size_MHz": 48.8, "highest_NQR_line_MHz": 8.1}, "Rh": {"Vzz_1e21_V_per_m2": -11.1, "asymmetry": 0.27}, "Al": {"Vzz_1e21_V_per_m2": 4.38, "asymmetry": 0.44, "Vzz_axis": "along c", "isotope": "27Al", "quadrupole_coupling_size_MHz": 15.5, "highest_NQR_line_MHz": 4.5}}}, "structure": {"cell": {"a": 3.986, "b": 6.09, "c": 9.518}, "sites": [["Sr", "4i", 0, 0, 0.3045], ["Rh", "4g", 0, 0.242, 0], ["Al", "2b", 0, 0.5, 0.5]], "relaxed_in": "r²SCAN", "starting_structure": "a calculated one from the Alexandria database"}, "ground_state": {"method": "r²SCAN", "program": "dft", "energy_above_hull_meV_per_atom": 59, "magnetic_order": "none"}, "notes_on_the_results": {"notes": ["By Löwdin's projections, Al's p orbital along the axis of Vzz holds 0.60 electrons, and the two across it 0.72 each on average. These counts move charge from anions to cations, so they compare only between sites with like neighbours, and to about 0.03 electron. In our tests an imbalance of under 0.2 electron followed the gradient poorly.", "At Sr and Rh, a coarser mesh of k-points may change the gradient by up to a quarter, or by 0.04 × 10²¹ V/m² where it is small."]}, "run_times": {"this_property": ["r²SCAN single point with electric field gradients (5 atoms, 3,600 k-points): 27 s on 16 vCPUs (Intel Xeon).", "r²SCAN single point with electric field gradients (5 atoms, 1,600 k-points): 46 s on 4 vCPUs (Intel Xeon).", "r²SCAN single point (5 atoms, 864 k-points): 35 s on 4 vCPUs (Intel Xeon).", "Together these used 13 vCPU-minutes."]}}